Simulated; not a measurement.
{"formula": "CrSeS", "space_group": "P-3m1", "property": "infrared spectrum", "method": {"name": "r²SCAN+rVV10, from the harmonic vibrations at Γ and the Born charges, with those charges from Berry phases, and with the electronic permittivity in PBEsol+U (U = 2.8 eV on Cr)", "program": "dft", "known_error": "In our tests of r²SCAN on 200 measured infrared and Raman lines of 41 crystals, half of the frequencies were within 1.6% and nine in ten within 7%, soft ones worst, but no intensity was compared with a measurement; none of those tests was on a magnet."}, "notes": ["By symmetry, the optical modes are 3A1g + 3Eg, seen in Raman spectra alone; and 2A2u + 2Eu, seen in infrared spectra alone.", "Only a few kinds of bond are examined in naming a mode's motion, so it may also stretch others.", "The magnetic order has less symmetry than the atoms, and the modes are averaged over its domains, so any splitting that it causes is left out.", "The lines are at their harmonic, transverse frequencies. Stability away from Γ wasn't calculated. Intensities are areas, averaged over directions and for a mole of the formula as it's written. A relative one has the largest as 100, and is null where symmetry forbids the line. Brackets give the direction of the field that is absorbed. Only the main shares of the kinetic energy are given.", "The remaining notes are on the crystal's structure and ground state.", "Without a U, the gap in r²SCAN+rVV10 of a compound with moments on an open d shell can be several times too narrow.", "r²SCAN+rVV10 can choose the wrong magnetic order, or give one to a crystal that really has none."], "caution": "The crystal's structure or ground state is in some doubt; see the notes after the results.", "structure": {"cell": {"a": 3.214, "c": 12.527}, "sites": [["Cr", "2c", 0, 0, 0.2341], ["Se", "2d", "1/3", "2/3", 0.3635], ["S", "2d", "1/3", "2/3", 0.1224]], "relaxed_in": "r²SCAN+rVV10", "starting_structure": "a calculated one from the Open Quantum Materials Database"}, "values": {"infrared_active_lines": 4, "strongest_line_cm-1": null}, "ground_state": {"method": "r²SCAN+rVV10", "program": "dft", "energy_above_hull_meV_per_atom": 205, "magnetic_order": "antiferromagnetic", "kind_of_order_is_decided_in_this_method": false}, "notes_on_the_results": {"notes": ["HSE06 gave no electronic permittivity. The response to a field didn't converge with the k-points of our usual mesh, and no finer one was run. So PBEsol stood in for HSE06, with a U of 2.8 eV on Cr. In our tests PBEsol+U's value was 8 to 34% above HSE06's in seven magnets, and 81% in one with a narrow gap, so it doesn't compare well with another crystal's in HSE06. In PBEsol+U the gap is only 0.07 eV, under our limit of 0.1 eV, below which the response to a field may not be converged. So the spectrum's numbers are only as calculated, and none but the number of lines counts as a value.", "The Born charges, as means over directions and each element's atoms, are −1.36 for Cr, 0.89 for Se and 0.46 for S. A line's dipole needn't follow from the mean Born charges, since their principal values run from −1.93 to −0.22 for Cr, from 0.15 to 1.26 for Se and from 0.07 to 0.66 for S.", "The remaining notes are on the crystal's structure and ground state.", "The magnetic order is undecided, since the states that were compared may fill their orbitals differently.", "In its magnetic order, a distortion strains the crystal by up to 0.7% and shifts atoms by up to 0.02 Å, which is averaged out in the structure that is given."]}, "run_times": {"this_property": ["r²SCAN+rVV10 finite-difference Γ-point phonons with their ground state (24 atoms, 80 k-points, spin-polarised): 21 min on 16 vCPUs (Intel Xeon).", "r²SCAN+rVV10 single point with Berry-phase polarisation, 19 runs (24 atoms, 252 k-points, spin-polarised): 53 s to 7.3 min each on 16 vCPUs (Intel Xeon), summing to 93 min.", "HSE06 single point (24 atoms, 25 k-points, spin-polarised): 68 s on 16 vCPUs (AMD EPYC).", "HSE06 DFPT permittivity and Born charges with their ground state (24 atoms, 25 k-points, spin-polarised): 3.5 h on 32 vCPUs (Intel Xeon).", "PBEsol+U single point, 10 runs (24 atoms, spin-polarised): from 12 s (12 k-points, light settings) to 42 s (25 k-points) on 4 vCPUs (Intel Xeon), summing to 4.1 min.", "PBEsol+U single point (24 atoms, 80 k-points, spin-polarised): 31 s on 16 vCPUs (Intel Xeon).", "PBEsol+U search for the lowest filling of the orbitals, 2 runs (24 atoms, 9 k-points, spin-polarised, light settings): 22 to 23 s each on 4 vCPUs (Intel Xeon).", "PBEsol+U single point with band energies, 3 runs (24 atoms, 80 k-points, spin-polarised): from 35 s (bands at 30 k-points) to 2.0 min (bands at 109 k-points) on 16 vCPUs (Intel Xeon), summing to 3.7 min.", "PBEsol+U DFPT permittivity and Born charges with their ground state (24 atoms, 80 k-points, spin-polarised): 36 min on 32 vCPUs (Intel Xeon).", "Together these used 163 vCPU-hours."]}}